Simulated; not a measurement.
{"formula": "LaAgNb2O7", "space_group": "I-4m2", "property": "effective masses", "method": {"name": "r²SCAN without spin–orbit coupling or phonons, as the bare bands' conductivity masses, averaged over each edge's carriers at 300 K", "program": "The DFT code and BoltzTraP2 26.3.1", "known_error": "We have no test on bands as narrow as its holes', whose masses depend strongly on the functional, and whose real carriers often hop as small polarons, while in our tests the electrons' masses of 12 semiconductors were 8% off HSE06's."}, "notes": ["A carrier's mass is the harmonic mean over directions.", "The distance to the next band is the least at one k-point, among the states within 0.1 eV of the edge.", "Values are capped at 50 mₑ. A heavier mass is only rough, and the interpolation's noise can make it far too light.", "Coordinates of k are in the reciprocal axes of the conventional cell.", "The remaining notes are on the crystal's structure and ground state.", "r²SCAN puts Cu's and Ag's filled d levels too high, so such a compound's gap is typically 0.8 to 1.5 eV too narrow, and can close."], "caution": "Some of these results are doubtful; see the notes after them.", "values": {"electron_mass_mₑ": 0.57, "electron_masses_by_direction_mₑ": {"in the ab plane": 0.38, "along c": "over 50"}, "electron_density_of_states_mass_mₑ": 1.4, "effective_density_of_conduction_states_at_300_K_per_cm3": 4.3e+19, "conduction_bottom_at": "zone-boundary point k = (0, 0, 1)", "distance_to_the_next_conduction_band_eV": 0.04, "hole_mass_mₑ": 4.4, "hole_masses_by_direction_mₑ": {"in the ab plane": 5.3, "along c": 3.3}, "hole_density_of_states_mass_mₑ": 10, "effective_density_of_valence_states_at_300_K_per_cm3": 8.4e+20, "valence_top_at": "near k = (0.07, 0.07, 0)", "distance_to_the_next_valence_band_eV": 0.0}, "structure": {"cell": {"a": 3.888, "c": 21.438}, "sites": [["Ag", "2a", 0, 0, 0], ["La", "2c", 0, 0.5, 0.25], ["Nb", "4f", 0, 0.5, 0.6441], ["O", "2d", 0, 0.5, 0.75], ["O", "4e", 0, 0, 0.1633], ["O", "4e", 0, 0, 0.3354], ["O", "4f", 0, 0.5, 0.5609]], "relaxed_in": "r²SCAN", "starting_structure": "a calculated one from the Materials Project"}, "ground_state": {"method": "r²SCAN", "program": "dft", "energy_above_hull_meV_per_atom": 54, "magnetic_order": "none"}, "notes_on_the_results": {"notes": ["Electrons, whose edge lies at the zone-boundary point k = (0, 0, 1): 0.38 mₑ in the ab plane and 5200 along c, with a harmonic mean of 0.57. Their density-of-states mass, with all bands and valleys, is 1.43 mₑ. At the edge's own wavevector, the next band lies 0.05 eV higher. Among the states within 0.1 eV of the edge, that vertical distance falls to about 0.04 eV.", "HSE06 puts the valence top at zone-boundary point k = (0, 0, 1), so the holes' masses may differ from these."]}, "run_times": {"this_property": ["r²SCAN single point with band energies, 3 runs (11 atoms, 72 k-points): from 8 s (bands at 1 k-point) to 28 s (bands at 103 k-points) on 4 vCPUs (AMD EPYC), summing to 49 s.", "r²SCAN single point with band energies, 4 runs (11 atoms, 72 k-points): from 8 s (bands at 160 k-points) to 17 s (bands at 320 k-points) on 16 vCPUs (AMD EPYC), summing to 49 s.", "BoltzTraP2, band interpolation and Boltzmann transport (11 atoms, 5 bands, 418 irreducible k-points): 19 s on 4 vCPUs (Intel Xeon).", "Together these used 18 vCPU-minutes."]}}